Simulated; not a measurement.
{"formula": "Rb2Li2ThTe4", "space_group": "C2/m", "property": "electric field gradients and quadrupole couplings", "method": {"name": "r²SCAN+rVV10", "program": "dft", "known_error": "In our tests on 74 crystals, 83 quadrupole couplings of various elements lay typically 10% from the measured ones, and within 25% four times in five, though small ones can be far off."}, "notes": ["The gradients are for atoms at rest. Vzz is the tensor's principal value of largest size. A coupling is the size of eQVzz/h, for the isotope's tabulated quadrupole moment Q (Stone, IAEA, INDC(NDS)-0833, 2021). A site's number counts its element's sites in the structure's order.", "Spin–orbit coupling is left out, which can move the gradients at and beside Th and Te. In our tests it moved some heavy elements' by next to nothing, and Bi's in Bi₂Se₃ by over half.", "We haven't compared a gradient at Th with measurement, so the known error doesn't cover it.", "The remaining notes are on the crystal's structure and ground state.", "The gap in r²SCAN+rVV10 is typically 20 to 30% too narrow, by our tests.", "With spin–orbit coupling a gap in r²SCAN+rVV10 is usually too narrow, so it needn't be nearer the real one than the gap without."], "caution": "Some of these results are doubtful; see the notes after them.", "values": {"sites": {"Rb": {"Vzz_1e21_V_per_m2": -1.24, "asymmetry": 0.08, "isotope": "87Rb", "quadrupole_coupling_size_MHz": 4.02, "highest_NQR_line_MHz": 2.01}, "Li": {"Vzz_1e21_V_per_m2": -0.029, "asymmetry": 0.54, "Vzz_axis": "along b", "isotope": "7Li", "quadrupole_coupling_size_MHz": 0.028, "highest_NQR_line_MHz": 0.015}, "Th": {"Vzz_1e21_V_per_m2": 8.96, "asymmetry": 0.71, "isotope": "229Th", "quadrupole_coupling_size_MHz": 674, "highest_NQR_line_MHz": 187}, "Te1": {"Vzz_1e21_V_per_m2": 3.63, "asymmetry": 0.3}, "Te2": {"Vzz_1e21_V_per_m2": -2.83, "asymmetry": 0.94}}}, "structure": {"cell": {"a": 16.739, "b": 4.603, "c": 8.503, "beta": 109.98}, "sites": [["Rb", "4i", 0.1375, 0, 0.5643], ["Li", "4i", 0.3177, 0, 0.0115], ["Th", "2a", 0, 0, 0], ["Te", "4i", 0.1973, 0, 0.1775], ["Te", "4i", 0.4835, 0, 0.2407]], "relaxed_in": "r²SCAN+rVV10", "starting_structure": "a calculated one from the Alexandria database"}, "ground_state": {"method": "r²SCAN+rVV10", "program": "dft", "energy_above_hull_meV_per_atom": 0, "magnetic_order": "none"}, "notes_on_the_results": {"notes": ["Where the asymmetry is near 1, Vzz's sign and axis say little."]}, "run_times": {"this_property": ["r²SCAN+rVV10 single point with electric field gradients (9 atoms, 128 k-points): 18 s on 4 vCPUs (AMD EPYC)."]}}